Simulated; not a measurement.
{"formula": "LiFe(AsO4)(OH)", "space_group": "P-1", "property": "band gap", "method": {"name": "HSE06, without phonons or spin–orbit coupling", "program": "dft", "known_error": "In our tests on 44 magnetic insulators of 3d metals, HSE06 missed the measured gap, mostly an edge of absorption, by 0.7 eV on average, and was usually too wide."}, "notes": ["Whether the gap is direct is judged in the zone of the magnetic cell, which is twice as large as the crystal's primitive cell and folds its bands.", "Excitations within a partly filled d shell can absorb light far below this gap.", "The remaining notes are on the crystal's structure and ground state.", "r²SCAN+U can choose the wrong magnetic order, or give one to a crystal that really has none."], "structure": {"cell": {"a": 5.272, "b": 5.504, "c": 7.42, "alpha": 110.63, "beta": 105.22, "gamma": 98.15}, "sites": [["Li", "2i", 0.0682, 0.4422, 0.8199], ["Fe", "1a", 0, 0, 0], ["Fe", "1h", 0.5, 0.5, 0.5], ["H", "2i", 0.0084, 0.2757, 0.3527], ["As", "2i", 0.4501, 0.1346, 0.7672], ["O", "2i", 0.1242, 0.3153, 0.2781], ["O", "2i", 0.2084, 0.7647, 0.1124], ["O", "2i", 0.3023, 0.1752, 0.9477], ["O", "2i", 0.3383, 0.8164, 0.589], ["O", "2i", 0.3399, 0.3489, 0.6674]], "relaxed_in": "r²SCAN+U (U = 2.5 eV on Fe)", "starting_structure": "a measured one from the Crystallography Open Database"}, "values": {"band_gap_eV": 4.05, "gap_type": "indirect", "least_direct_gap_eV": 4.08, "sizes_of_the_largest_moments_within_atomic_spheres_μB": {"Fe": 4.1}}, "ground_state": {"method": "r²SCAN+U", "program": "dft", "energy_above_hull_meV_per_atom": 0, "band_gap_eV": 2.97, "magnetic_order": "antiferromagnetic"}, "run_times": {"this_property": ["HSE06 single point with band energies (36 atoms, 3×3×3 k-mesh, bands at 11 k-points, spin-polarised): 1.7 min on 16 vCPUs (AMD EPYC)."]}}